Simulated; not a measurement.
{"formula": "TiAu2", "space_group": "I4/mmm", "property": "relaxed structure and ground state", "method": {"name": "r²SCAN", "program": "VASP 6.6.1", "in_general": "The crystal is relaxed with density functional theory in VASP, a plane-wave PAW code, using r²SCAN, a meta-GGA functional, with spin. DFT starts from a learned potential's guess (PET-MAD or PET-OMat) where that lies near the starting structure, and from the starting structure too where the guess goes far. A few collinear magnetic orders are tried wherever a moment survives, and the relaxation keeps the starting symmetry unless such an order lowers it. All this is at 0 K, for perfectly ordered crystals, without zero-point energy, spin–orbit coupling, a Hubbard U or long-range dispersion forces. VASP gives the energies, forces and stresses, and our own optimiser moves the atoms and the cell, with the stress corrected for the finite cutoff."}, "values": {"volume_Å3_per_atom": 16.89, "density_g_per_cm3": 14.48, "formation_energy_eV_per_atom": -0.482, "cohesive_energy_eV_per_atom": 4.3, "band_gap_eV": 0.0, "magnetic_order": "antiferromagnetic", "net_spin_moment_μB_per_formula_unit": 0.0, "largest_atomic_spin_moment_μB": 0.66}, "structure": {"cell": {"a": 3.435, "c": 8.588}, "sites": [["Ti", "2a", 0, 0, 0], ["Au", "4e", 0, 0, 0.3356]], "relaxed_in": "r²SCAN", "starting_structure": "a calculated one from the Materials Project", "before_relaxation": {"space_group": "I4/mmm", "cell": {"a": 3.437, "c": 8.579}, "sites": [["Ti", "2a", 0, 0, 0], ["Au", "4e", 0, 0, 0.3356]]}}, "notes_on_the_results": {"notes": ["Relaxed TiAu₂: space group I4/mmm, 3 atoms in the primitive cell, 16.89 Å³ per atom, 14.48 g/cm³", "Neighbours: Ti has 10 Au (8 at 2.81 and 2 at 2.88 Å) and 4 Ti at 3.44 Å. Au has 5 Ti (4 at 2.81 and 1 at 2.88 Å) and 5 Au (1 at 2.82 and 4 at 2.84 Å).", "Formation energy: −0.482 eV per atom, from ω-Ti (space group P6/mmm, lower in r²SCAN than its usual form) and fcc Au (space group Fm-3m).", "Cohesive energy: 4.30 eV per atom, from free atoms. The elements' own are Ti 4.67, Au 3.39.", "Magnetism: antiferromagnetic, with no net moment. Spins are parallel out to 4.86 Å, and opposed in all of the Ti–Ti pairs at 4.93 Å and in none at 6.87 Å. The spins form alternating (001) layers, 4.3 Å apart. The moments within atomic spheres, whose radii are about 0.4 of each atom's shortest bond and so grow with it, are Ti ±0.66 μB.", "This is the lowest state found from six collinear starts. On the structure relaxed from parallel spins, rougher runs with fewer k-points give the states these energies in meV per Ti, by the share of Ti–Ti pairs that are opposed: this order (none at 3.44 Å and all at 4.93 Å), −23; parallel (0.5 μB on Ti), 0; half at 3.44 Å and half at 4.93 Å, +17.2; half at 3.44 Å and 1/4 at 4.93 Å (0.5 μB on Ti), +18.1; all at 3.44 Å and half at 4.93 Å (0.2 μB on Ti), +51. With each relaxed and with the full k-points, this state lies 18.7 meV per Ti below parallel spins. The list leaves out the state without moments, which lies at +51.", "Band gap (r²SCAN): none, so it is a metal. The density of states at the Fermi level, averaged over about 0.1 eV, is 0.42 per eV per atom."]}, "run_times": {"this_calculation": ["VASP, r²SCAN single point, 6 runs (light settings): from 35 s (3 atoms, 512 k-points) to 12 min (6 atoms, 256 k-points, spin-polarised) on 4 vCPUs (AMD EPYC), summing to 22 min.", "VASP, r²SCAN single point, 3 runs (spin-polarised): from 2.3 min (6 atoms, 288 k-points, light settings) to 11 min (12 atoms, 128 k-points, light settings) on 16 vCPUs, summing to 23 min.", "The learned potential PET-OMat, finite-difference Hessian to precondition DFT's relaxation, 3 runs: from 8 s (6 atoms) to 11 s (3 atoms) on 4 vCPUs (AMD EPYC), summing to 29 s.", "VASP, r²SCAN relaxation (3 atoms, 400 k-points, spin-polarised, 2 steps): 3.7 min on 4 vCPUs (AMD EPYC).", "VASP, r²SCAN relaxation, 2 runs (spin-polarised, 2 steps): 3.7 min (3 atoms, 2,304 k-points) and 12 min (6 atoms, 1,152 k-points) on 16 vCPUs (AMD EPYC).", "VASP, r²SCAN single point with band energies (6 atoms, 1,152 k-points, bands at 130 k-points, spin-polarised): 7.5 min on 16 vCPUs (Intel Xeon).", "Together these used 14 vCPU-hours."]}}